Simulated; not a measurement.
{"material": "amorphous La₀.₈Sc₀.₂O₁.₅ on 4H-SiC", "family": "amorphous insulators on GaN and silicon carbide", "design": {"channel": "4H-SiC", "host": "La", "guest": "Sc", "share": 0.2, "nitrogen": 0}, "what": "one periodic stack of amorphous La₀.₈Sc₀.₂O₁.₅ and 4H-SiC(0001), with two interfaces", "formula": "La27Sc7C120H24O63Si120", "method": "Quenched from the melt with the learned potential PET-MAD, and partly relaxed in r²SCAN with the channel's inner planes held. The barriers use this stack's line-up, HSE06 edges for the channel, and dielectric-dependent PBE0 edges for the vibrating glass. The channel is two mirrored halves, whose backs are capped with hydrogen and face each other across a gap.", "check_against_measurements": {"summary": "Barriers for holes were compared with 18 photoemission values from three groups, mostly of simple oxides on GaN. A change of insulator within one group's values was 0.63 eV off, against 1.03 eV for predicting no change, but among the metal oxides alone it was hardly better than predicting no change. Barriers for electrons failed the same check (1.6 eV off, no better than no change), and oxynitrides, the interface's own dipole and the other properties are unchecked.", "properties": {"barrier for holes": {"bar": "missed, with an error in a change of 0.63 eV, where 0.5 was allowed and predicting no change gives 1.03", "least_change_taken_as_resolved": "0.65 eV"}}, "failed": {"barrier for electrons": "an error in a change of 1.63 eV, against a bar of 0.50 and 1.60 for predicting no change"}}, "caveats": ["The hybrid's gaps of these glasses can miss those of real films by about 2 eV either way. Silica's is 9.9 eV against a measured 8.9 (Afanas'ev and Stesmans, 2000), and MgO's barriers on GaN are 2.3 eV for holes and 0.1 for electrons, against a measured 1.2 and 2.8 (Supardan and colleagues, 2019)."], "caution": "Some of these results are doubtful; see the notes after them.", "quench_ps": 13.8, "barriers_ev": {"electrons": 0.776, "holes": 1.412}, "r2scan_gap_at_one_k_point_ev": 1.781, "largest_force_left_ev_angstrom": 0.153, "structure_from_learned_potential": {"lattice_angstrom": [[9.228, 5.328, 0.0], [-9.228, 5.328, 0.0], [0.0, 0.0, 45.553]], "sites_fractional": [["Si", 0.0033, 0.5045, 0.6028], ["Si", 0.1678, 0.8411, 0.6021], ["Si", 0.0013, 0.0064, 0.6022], ["Si", 0.1736, 0.3404, 0.6009], ["Si", 0.3347, 0.671, 0.6027], ["Si", 0.3326, 0.1728, 0.602], ["Si", 0.5021, 0.5023, 0.5984], ["Si", 0.666, 0.8341, 0.603], ["Si", 0.5023, 0.0025, 0.6014], ["Si", 0.6641, 0.3319, 0.6016], ["Si", 0.8324, 0.6656, 0.6032], ["Si", 0.8353, 0.1714, 0.6015], ["C", 0.1685, 0.6718, 0.5885], ["C", 0.3352, 0.0049, 0.5881], ["C", 0.1668, 0.1705, 0.5872], ["C", 0.3367, 0.507, 0.5869], ["C", 0.5008, 0.8344, 0.5881], ["C", 0.5004, 0.3352, 0.5869], ["C", 0.6701, 0.6707, 0.588], ["C", 0.8323, 0.0018, 0.5883], ["C", 0.668, 0.1684, 0.5872], ["C", 0.834, 0.5006, 0.5886], ["C", 0.9985, 0.8356, 0.5887], ["C", 0.0033, 0.3379, 0.5882], ["Si", 0.167, 0.6676, 0.5469], ["Si", 0.3335, 0.0008, 0.5467], ["Si", 0.1664, 0.1669, 0.5463], ["Si", 0.3341, 0.5013, 0.5459], ["Si", 0.5001, 0.8333, 0.5467], ["Si", 0.5, 0.3335, 0.5459], ["Si", 0.6673, 0.6674, 0.5464], ["Si", 0.8328, 0.0001, 0.5468], ["Si", 0.6669, 0.1668, 0.5463], ["Si", 0.8337, 0.5002, 0.5469], ["Si", 0.9995, 0.8335, 0.547], ["Si", 0.0003, 0.3341, 0.5467], ["C", 0.1667, 0.5, 0.5326], ["C", 0.3333, 0.8333, 0.5326], ["C", 0.1667, 1.0, 0.5326], ["C", 0.3333, 0.3333, 0.5326], ["C", 0.5, 0.6667, 0.5326], ["C", 0.5, 0.1667, 0.5326], ["C", 0.6667, 0.5, 0.5326], ["C", 0.8333, 0.8333, 0.5326], ["C", 0.6667, 1.0, 0.5326], ["C", 0.8333, 0.3333, 0.5326], ["C", 0.0, 0.6667, 0.5326], ["C", 0.0, 0.1667, 0.5326], ["Si", 0.1667, 0.5, 0.491], ["Si", 0.3333, 0.8333, 0.491], ["Si", 0.1667, 1.0, 0.491], ["Si", 0.3333, 0.3333, 0.491], ["Si", 0.5, 0.6667, 0.491], ["Si", 0.5, 0.1667, 0.491], ["Si", 0.6667, 0.5, 0.491], ["Si", 0.8333, 0.8333, 0.491], ["Si", 0.6667, 1.0, 0.491], ["Si", 0.8333, 0.3333, 0.491], ["Si", 0.0, 0.6667, 0.491], ["Si", 0.0, 0.1667, 0.491], ["C", 0.1667, 0.6667, 0.4772], ["C", 0.3333, 0.0, 0.4772], ["C", 0.1667, 0.1667, 0.4772], ["C", 0.3333, 0.5, 0.4772], ["C", 0.5, 0.8333, 0.4772], ["C", 0.5, 0.3333, 0.4772], ["C", 0.6667, 0.6667, 0.4772], ["C", 0.8333, 0.0, 0.4772], ["C", 0.6667, 0.1667, 0.4772], ["C", 0.8333, 0.5, 0.4772], ["C", 0.0, 0.8333, 0.4772], ["C", 0.0, 0.3333, 0.4772], ["Si", 0.1667, 0.6667, 0.4358], ["Si", 0.3333, 0.0, 0.4358], ["Si", 0.1667, 0.1667, 0.4358], ["Si", 0.3333, 0.5, 0.4358], ["Si", 0.5, 0.8333, 0.4358], ["Si", 0.5, 0.3333, 0.4358], ["Si", 0.6667, 0.6667, 0.4358], ["Si", 0.8333, 0.0, 0.4358], ["Si", 0.6667, 0.1667, 0.4358], ["Si", 0.8333, 0.5, 0.4358], ["Si", 0.0, 0.8333, 0.4358], ["Si", 0.0, 0.3333, 0.4358], ["C", 1.0, 0.5, 0.4221], ["C", 0.1667, 0.8333, 0.4221], ["C", 0.0, 0.0, 0.4221], ["C", 0.1667, 0.3333, 0.4221], ["C", 0.3333, 0.6667, 0.4221], ["C", 0.3333, 0.1667, 0.4221], ["C", 0.5, 0.5, 0.4221], ["C", 0.6667, 0.8333, 0.4221], ["C", 0.5, 1.0, 0.4221], ["C", 0.6667, 0.3333, 0.4221], ["C", 0.8333, 0.6667, 0.4221], ["C", 0.8333, 0.1667, 0.4221], ["Si", 1.0, 0.5, 0.3805], ["Si", 0.1667, 0.8333, 0.3805], ["Si", 0.0, 0.0, 0.3805], ["Si", 0.1667, 0.3333, 0.3805], ["Si", 0.3333, 0.6667, 0.3805], ["Si", 0.3333, 0.1667, 0.3805], ["Si", 0.5, 0.5, 0.3805], ["Si", 0.6667, 0.8333, 0.3805], ["Si", 0.5, 1.0, 0.3805], ["Si", 0.6667, 0.3333, 0.3805], ["Si", 0.8333, 0.6667, 0.3805], ["Si", 0.8333, 0.1667, 0.3805], ["C", 0.1667, 0.6667, 0.3667], ["C", 0.3333, 0.0, 0.3667], ["C", 0.1667, 0.1667, 0.3667], ["C", 0.3333, 0.5, 0.3667], ["C", 0.5, 0.8333, 0.3667], ["C", 0.5, 0.3333, 0.3667], ["C", 0.6667, 0.6667, 0.3667], ["C", 0.8333, 0.0, 0.3667], ["C", 0.6667, 0.1667, 0.3667], ["C", 0.8333, 0.5, 0.3667], ["C", 0.0, 0.8333, 0.3667], ["C", 0.0, 0.3333, 0.3667], ["H", 0.1667, 0.6667, 0.3432], ["H", 0.3333, 0.0, 0.3432], ["H", 0.1667, 0.1667, 0.3432], ["H", 0.3333, 0.5, 0.3432], ["H", 0.5, 0.8333, 0.3432], ["H", 0.5, 0.3333, 0.3432], ["H", 0.6667, 0.6667, 0.3432], ["H", 0.8333, 0.0, 0.3432], ["H", 0.6667, 0.1667, 0.3432], ["H", 0.8333, 0.5, 0.3432], ["H", 0.0, 0.8333, 0.3432], ["H", 0.0, 0.3333, 0.3432], ["Si", 0.999, 0.5015, 0.9994], ["Si", 0.1709, 0.8388, 0.0005], ["Si", 0.9961, 0.9959, 0.9986], ["Si", 0.164, 0.3306, 0.998], ["Si", 0.3298, 0.6666, 0.0], ["Si", 0.3331, 0.1656, 0.9987], ["Si", 0.4985, 0.5007, 0.9992], ["Si", 0.6646, 0.8293, 0.0062], ["Si", 0.5048, 0.998, 0.9994], ["Si", 0.6661, 0.3321, 0.998], ["Si", 0.8347, 0.6661, 0.9978], ["Si", 0.8324, 0.1665, 0.0007], ["C", 0.1649, 0.6676, 0.014], ["C", 0.3394, 0.0029, 0.0138], ["C", 0.1641, 0.1641, 0.0125], ["C", 0.3305, 0.4983, 0.0131], ["C", 0.4972, 0.8308, 0.0149], ["C", 0.4999, 0.3337, 0.0126], ["C", 0.6678, 0.6628, 0.0142], ["C", 0.8333, 0.0002, 0.0145], ["C", 0.6668, 0.1671, 0.0136], ["C", 0.8313, 0.499, 0.0129], ["C", 0.999, 0.8326, 0.0132], ["C", 0.0001, 0.3337, 0.0131], ["Si", 0.166, 0.6666, 0.0552], ["Si", 0.3348, 0.001, 0.055], ["Si", 0.1663, 0.1662, 0.0545], ["Si", 0.3323, 0.4991, 0.0547], ["Si", 0.4992, 0.833, 0.056], ["Si", 0.5001, 0.3333, 0.0545], ["Si", 0.6671, 0.6656, 0.0556], ["Si", 0.8337, 0.0002, 0.0559], ["Si", 0.6664, 0.1673, 0.055], ["Si", 0.8328, 0.4999, 0.0546], ["Si", 0.9997, 0.8331, 0.0548], ["Si", 0.0004, 0.3338, 0.0549], ["C", 0.1667, 0.5, 0.069], ["C", 0.3333, 0.8333, 0.069], ["C", 0.1667, 1.0, 0.069], ["C", 0.3333, 0.3333, 0.069], ["C", 0.5, 0.6667, 0.069], ["C", 0.5, 0.1667, 0.069], ["C", 0.6667, 0.5, 0.069], ["C", 0.8333, 0.8333, 0.069], ["C", 0.6667, 1.0, 0.069], ["C", 0.8333, 0.3333, 0.069], ["C", 0.0, 0.6667, 0.069], ["C", 0.0, 0.1667, 0.069], ["Si", 0.1667, 0.5, 0.1105], ["Si", 0.3333, 0.8333, 0.1105], ["Si", 0.1667, 1.0, 0.1105], ["Si", 0.3333, 0.3333, 0.1105], ["Si", 0.5, 0.6667, 0.1105], ["Si", 0.5, 0.1667, 0.1105], ["Si", 0.6667, 0.5, 0.1105], ["Si", 0.8333, 0.8333, 0.1105], ["Si", 0.6667, 1.0, 0.1105], ["Si", 0.8333, 0.3333, 0.1105], ["Si", 0.0, 0.6667, 0.1105], ["Si", 0.0, 0.1667, 0.1105], ["C", 0.1667, 0.6667, 0.1244], ["C", 0.3333, 0.0, 0.1244], ["C", 0.1667, 0.1667, 0.1244], ["C", 0.3333, 0.5, 0.1244], ["C", 0.5, 0.8333, 0.1244], ["C", 0.5, 0.3333, 0.1244], ["C", 0.6667, 0.6667, 0.1244], ["C", 0.8333, 0.0, 0.1244], ["C", 0.6667, 0.1667, 0.1244], ["C", 0.8333, 0.5, 0.1244], ["C", 0.0, 0.8333, 0.1244], ["C", 0.0, 0.3333, 0.1244], ["Si", 0.1667, 0.6667, 0.1658], ["Si", 0.3333, 0.0, 0.1658], ["Si", 0.1667, 0.1667, 0.1658], ["Si", 0.3333, 0.5, 0.1658], ["Si", 0.5, 0.8333, 0.1658], ["Si", 0.5, 0.3333, 0.1658], ["Si", 0.6667, 0.6667, 0.1658], ["Si", 0.8333, 0.0, 0.1658], ["Si", 0.6667, 0.1667, 0.1658], ["Si", 0.8333, 0.5, 0.1658], ["Si", 0.0, 0.8333, 0.1658], ["Si", 0.0, 0.3333, 0.1658], ["C", 1.0, 0.5, 0.1795], ["C", 0.1667, 0.8333, 0.1795], ["C", 0.0, 0.0, 0.1795], ["C", 0.1667, 0.3333, 0.1795], ["C", 0.3333, 0.6667, 0.1795], ["C", 0.3333, 0.1667, 0.1795], ["C", 0.5, 0.5, 0.1795], ["C", 0.6667, 0.8333, 0.1795], ["C", 0.5, 1.0, 0.1795], ["C", 0.6667, 0.3333, 0.1795], ["C", 0.8333, 0.6667, 0.1795], ["C", 0.8333, 0.1667, 0.1795], ["Si", 1.0, 0.5, 0.2211], ["Si", 0.1667, 0.8333, 0.2211], ["Si", 0.0, 0.0, 0.2211], ["Si", 0.1667, 0.3333, 0.2211], ["Si", 0.3333, 0.6667, 0.2211], ["Si", 0.3333, 0.1667, 0.2211], ["Si", 0.5, 0.5, 0.2211], ["Si", 0.6667, 0.8333, 0.2211], ["Si", 0.5, 1.0, 0.2211], ["Si", 0.6667, 0.3333, 0.2211], ["Si", 0.8333, 0.6667, 0.2211], ["Si", 0.8333, 0.1667, 0.2211], ["C", 0.1667, 0.6667, 0.2349], ["C", 0.3333, 0.0, 0.2349], ["C", 0.1667, 0.1667, 0.2349], ["C", 0.3333, 0.5, 0.2349], ["C", 0.5, 0.8333, 0.2349], ["C", 0.5, 0.3333, 0.2349], ["C", 0.6667, 0.6667, 0.2349], ["C", 0.8333, 0.0, 0.2349], ["C", 0.6667, 0.1667, 0.2349], ["C", 0.8333, 0.5, 0.2349], ["C", 0.0, 0.8333, 0.2349], ["C", 0.0, 0.3333, 0.2349], ["H", 0.1667, 0.6667, 0.2584], ["H", 0.3333, 0.0, 0.2584], ["H", 0.1667, 0.1667, 0.2584], ["H", 0.3333, 0.5, 0.2584], ["H", 0.5, 0.8333, 0.2584], ["H", 0.5, 0.3333, 0.2584], ["H", 0.6667, 0.6667, 0.2584], ["H", 0.8333, 0.0, 0.2584], ["H", 0.6667, 0.1667, 0.2584], ["H", 0.8333, 0.5, 0.2584], ["H", 0.0, 0.8333, 0.2584], ["H", 0.0, 0.3333, 0.2584], ["La", 0.3175, 0.2741, 0.7297], ["O", 0.1036, 0.2926, 0.7503], ["O", 0.8349, 0.0028, 0.6887], ["La", 0.2992, 0.736, 0.8], ["O", 0.5072, 0.0013, 0.8078], ["O", 0.5259, 0.9893, 0.9638], ["Sc", 0.1775, 0.7074, 0.6633], ["O", 0.7, 0.0597, 0.7544], ["La", 0.5086, 0.7622, 0.8665], ["La", 0.4623, 0.1024, 0.9291], ["O", 0.3131, 0.8421, 0.6927], ["O", 0.1829, 0.858, 0.9655], ["O", 0.8867, 0.8188, 0.7354], ["O", 0.5509, 0.7683, 0.7777], ["La", 0.89, 0.318, 0.9283], ["O", 0.8311, 0.6647, 0.9619], ["La", 0.086, 0.2785, 0.8012], ["O", 0.2593, 0.4193, 0.6973], ["Sc", 0.6721, 0.9627, 0.7955], ["Sc", 0.9896, 0.9028, 0.7978], ["La", 0.8236, 0.6745, 0.8533], ["O", 0.4141, 0.1557, 0.8467], ["O", 0.2996, 0.3015, 0.8099], ["O", 0.2128, 0.9657, 0.9053], ["La", 0.4429, 0.5544, 0.6668], ["O", 0.7038, 0.9573, 0.8441], ["O", 0.2681, 0.7239, 0.7491], ["O", 0.9906, 0.9362, 0.8417], ["La", 0.0672, 0.5057, 0.8569], ["La", 0.1516, 0.8696, 0.735], ["O", 0.3311, 0.6675, 0.6389], ["O", 0.0036, 0.0182, 0.6377], ["O", 0.9185, 0.337, 0.6998], ["La", 0.9242, 0.8471, 0.6745], ["O", 0.5519, 0.7312, 0.9142], ["O", 0.1692, 0.8521, 0.6381], ["O", 0.6805, 0.2628, 0.9016], ["O", 0.5443, 0.3305, 0.6991], ["La", 0.9171, 0.0509, 0.7383], ["O", 0.8897, 0.0258, 0.7906], ["O", 0.0123, 0.6749, 0.6915], ["O", 0.5055, 0.518, 0.9638], ["O", 0.3308, 0.6764, 0.9647], ["Sc", 0.685, 0.0117, 0.662], ["O", 0.8576, 0.4929, 0.8328], ["La", 0.0484, 0.2329, 0.6719], ["La", 0.3269, 0.5263, 0.9311], ["O", 0.8682, 0.0647, 0.9057], ["O", 0.9224, 0.248, 0.8448], ["La", 0.812, 0.447, 0.6722], ["O", 0.394, 0.0716, 0.7413], ["O", 0.1005, 0.7863, 0.7872], ["La", 0.6515, 0.2476, 0.7359], ["O", 0.9722, 0.9873, 0.963], ["La", 0.4947, 0.8565, 0.7268], ["Sc", 0.9288, 0.5746, 0.7922], ["Sc", 0.2848, 0.9558, 0.8656], ["O", 0.1994, 0.3624, 0.6359], ["O", 0.8693, 0.604, 0.8987], ["O", 0.6654, 0.3256, 0.9617], ["O", 0.1933, 0.7627, 0.8474], ["O", 0.8162, 0.6931, 0.7977], ["O", 0.0855, 0.5048, 0.7936], ["O", 0.4037, 0.3352, 0.9111], ["O", 0.135, 0.215, 0.8774], ["O", 0.467, 0.9671, 0.8816], ["La", 0.0684, 0.7083, 0.9293], ["O", 0.1485, 0.0567, 0.7701], ["O", 0.3335, 0.186, 0.6368], ["O", 0.6596, 0.8274, 0.6391], ["O", 0.3313, 0.1631, 0.9631], ["O", 0.6041, 0.0752, 0.6946], ["O", 0.6509, 0.3202, 0.6368], ["La", 0.3808, 0.1506, 0.7931], ["O", 0.8218, 0.6564, 0.6391], ["O", 0.1418, 0.0715, 0.7022], ["O", 0.5241, 0.3652, 0.763], ["La", 0.6645, 0.6323, 0.7552], ["O", 0.8374, 0.1755, 0.6376], ["Sc", 0.9293, 0.0771, 0.8627], ["La", 0.6496, 0.162, 0.8537], ["La", 0.4095, 0.0932, 0.6725], ["O", 0.5908, 0.5857, 0.8651], ["O", 0.8276, 0.1544, 0.965], ["La", 0.6497, 0.4917, 0.9263], ["O", 0.0114, 0.5148, 0.6388], ["O", 0.8585, 0.4819, 0.753], ["O", 0.9949, 0.5034, 0.9637], ["O", 0.1598, 0.3275, 0.9618], ["O", 0.5544, 0.6794, 0.7098], ["O", 0.1121, 0.5157, 0.9073], ["La", 0.1474, 0.1356, 0.9261], ["La", 0.0784, 0.4861, 0.7351], ["O", 0.5127, 0.0024, 0.6369], ["La", 0.7207, 0.9144, 0.9425], ["La", 0.3707, 0.3598, 0.8589], ["O", 0.3036, 0.5597, 0.8447]]}, "structure_after_r2scan": {"lattice_angstrom": [[9.228, 5.328, 0.0], [-9.228, 5.328, 0.0], [0.0, 0.0, 45.553]], "sites_fractional": [["Si", 0.0032, 0.5009, 0.6025], ["Si", 0.1682, 0.8373, 0.6024], ["Si", 0.0019, 0.0033, 0.6017], ["Si", 0.1718, 0.335, 0.6013], ["Si", 0.3357, 0.6692, 0.603], ["Si", 0.3321, 0.1682, 0.6027], ["Si", 0.5016, 0.4992, 0.5922], ["Si", 0.6661, 0.832, 0.6025], ["Si", 0.5038, 0.9998, 0.6016], ["Si", 0.6669, 0.33, 0.6018], ["Si", 0.8323, 0.6605, 0.603], ["Si", 0.8358, 0.1679, 0.6019], ["C", 0.169, 0.6691, 0.5887], ["C", 0.3358, 0.0021, 0.5886], ["C", 0.168, 0.1677, 0.5873], ["C", 0.3359, 0.5034, 0.5872], ["C", 0.5009, 0.8319, 0.5879], ["C", 0.5007, 0.3318, 0.5872], ["C", 0.6697, 0.6673, 0.5879], ["C", 0.8328, 0.9992, 0.5882], ["C", 0.6689, 0.1664, 0.5874], ["C", 0.8346, 0.4979, 0.5882], ["C", 0.9986, 0.8322, 0.589], ["C", 0.0033, 0.3347, 0.5884], ["Si", 0.1673, 0.6677, 0.547], ["Si", 0.3333, 0.0, 0.547], ["Si", 0.1663, 0.1661, 0.5464], ["Si", 0.3332, 0.5008, 0.5453], ["Si", 0.4999, 0.8334, 0.5467], ["Si", 0.4999, 0.3321, 0.5454], ["Si", 0.6679, 0.6677, 0.5455], ["Si", 0.8328, 0.0001, 0.5468], ["Si", 0.6676, 0.1666, 0.5465], ["Si", 0.8343, 0.4996, 0.5468], ["Si", 0.9999, 0.8327, 0.5471], ["Si", 0.9999, 0.333, 0.5468], ["C", 0.1667, 0.5, 0.5326], ["C", 0.3333, 0.8333, 0.5326], ["C", 0.1667, 1.0, 0.5326], ["C", 0.3333, 0.3333, 0.5326], ["C", 0.5, 0.6667, 0.5326], ["C", 0.5, 0.1667, 0.5326], ["C", 0.6667, 0.5, 0.5326], ["C", 0.8333, 0.8333, 0.5326], ["C", 0.6667, 1.0, 0.5326], ["C", 0.8333, 0.3333, 0.5326], ["C", 0.0, 0.6667, 0.5326], ["C", 0.0, 0.1667, 0.5326], ["Si", 0.1667, 0.5, 0.491], ["Si", 0.3333, 0.8333, 0.491], ["Si", 0.1667, 1.0, 0.491], ["Si", 0.3333, 0.3333, 0.491], ["Si", 0.5, 0.6667, 0.491], ["Si", 0.5, 0.1667, 0.491], ["Si", 0.6667, 0.5, 0.491], ["Si", 0.8333, 0.8333, 0.491], ["Si", 0.6667, 1.0, 0.491], ["Si", 0.8333, 0.3333, 0.491], ["Si", 0.0, 0.6667, 0.491], ["Si", 0.0, 0.1667, 0.491], ["C", 0.1667, 0.6667, 0.4772], ["C", 0.3333, 0.0, 0.4772], ["C", 0.1667, 0.1667, 0.4772], ["C", 0.3333, 0.5, 0.4772], ["C", 0.5, 0.8333, 0.4772], ["C", 0.5, 0.3333, 0.4772], ["C", 0.6667, 0.6667, 0.4772], ["C", 0.8333, 0.0, 0.4772], ["C", 0.6667, 0.1667, 0.4772], ["C", 0.8333, 0.5, 0.4772], ["C", 0.0, 0.8333, 0.4772], ["C", 0.0, 0.3333, 0.4772], ["Si", 0.1667, 0.6667, 0.4358], ["Si", 0.3333, 0.0, 0.4358], ["Si", 0.1667, 0.1667, 0.4358], ["Si", 0.3333, 0.5, 0.4358], ["Si", 0.5, 0.8333, 0.4358], ["Si", 0.5, 0.3333, 0.4358], ["Si", 0.6667, 0.6667, 0.4358], ["Si", 0.8333, 0.0, 0.4358], ["Si", 0.6667, 0.1667, 0.4358], ["Si", 0.8333, 0.5, 0.4358], ["Si", 0.0, 0.8333, 0.4358], ["Si", 0.0, 0.3333, 0.4358], ["C", 1.0, 0.5, 0.4221], ["C", 0.1667, 0.8333, 0.4221], ["C", 0.0, 0.0, 0.4221], ["C", 0.1667, 0.3333, 0.4221], ["C", 0.3333, 0.6667, 0.4221], ["C", 0.3333, 0.1667, 0.4221], ["C", 0.5, 0.5, 0.4221], ["C", 0.6667, 0.8333, 0.4221], ["C", 0.5, 1.0, 0.4221], ["C", 0.6667, 0.3333, 0.4221], ["C", 0.8333, 0.6667, 0.4221], ["C", 0.8333, 0.1667, 0.4221], ["Si", 1.0, 0.5, 0.3805], ["Si", 0.1667, 0.8333, 0.3805], ["Si", 0.0, 0.0, 0.3805], ["Si", 0.1667, 0.3333, 0.3805], ["Si", 0.3333, 0.6667, 0.3805], ["Si", 0.3333, 0.1667, 0.3805], ["Si", 0.5, 0.5, 0.3805], ["Si", 0.6667, 0.8333, 0.3805], ["Si", 0.5, 1.0, 0.3805], ["Si", 0.6667, 0.3333, 0.3805], ["Si", 0.8333, 0.6667, 0.3805], ["Si", 0.8333, 0.1667, 0.3805], ["C", 0.1667, 0.6667, 0.3667], ["C", 0.3333, 0.0, 0.3667], ["C", 0.1667, 0.1667, 0.3667], ["C", 0.3333, 0.5, 0.3667], ["C", 0.5, 0.8333, 0.3667], ["C", 0.5, 0.3333, 0.3667], ["C", 0.6667, 0.6667, 0.3667], ["C", 0.8333, 0.0, 0.3667], ["C", 0.6667, 0.1667, 0.3667], ["C", 0.8333, 0.5, 0.3667], ["C", 0.0, 0.8333, 0.3667], ["C", 0.0, 0.3333, 0.3667], ["H", 0.1667, 0.6667, 0.3432], ["H", 0.3333, 0.0, 0.3432], ["H", 0.1667, 0.1667, 0.3432], ["H", 0.3333, 0.5, 0.3432], ["H", 0.5, 0.8333, 0.3432], ["H", 0.5, 0.3333, 0.3432], ["H", 0.6667, 0.6667, 0.3432], ["H", 0.8333, 0.0, 0.3432], ["H", 0.6667, 0.1667, 0.3432], ["H", 0.8333, 0.5, 0.3432], ["H", 0.0, 0.8333, 0.3432], ["H", 0.0, 0.3333, 0.3432], ["Si", 0.9989, 0.5043, 0.9999], ["Si", 0.1669, 0.8361, 0.0004], ["Si", 0.0014, 0.9977, 0.9997], ["Si", 0.1629, 0.3283, 0.9982], ["Si", 0.3269, 0.6637, 0.9992], ["Si", 0.3331, 0.1636, 0.9988], ["Si", 0.4963, 0.4967, 0.0003], ["Si", 0.6619, 0.8289, 0.0109], ["Si", 0.501, 0.9988, 0.9994], ["Si", 0.6664, 0.3334, 0.9978], ["Si", 0.8325, 0.6708, 0.9983], ["Si", 0.8296, 0.1651, 0.9997], ["C", 0.1654, 0.6677, 0.0141], ["C", 0.3357, 1.0, 0.0139], ["C", 0.1659, 0.165, 0.0132], ["C", 0.3291, 0.4974, 0.0131], ["C", 0.4952, 0.83, 0.0142], ["C", 0.4997, 0.3316, 0.0131], ["C", 0.6642, 0.6633, 0.0149], ["C", 0.832, 0.9983, 0.014], ["C", 0.6657, 0.167, 0.0134], ["C", 0.8304, 0.5016, 0.0127], ["C", 0.9982, 0.8327, 0.014], ["C", 0.9979, 0.3327, 0.0126], ["Si", 0.166, 0.6663, 0.0551], ["Si", 0.3342, 0.0008, 0.0549], ["Si", 0.1672, 0.1663, 0.0546], ["Si", 0.3313, 0.4985, 0.0546], ["Si", 0.4977, 0.8325, 0.0563], ["Si", 0.4997, 0.3323, 0.0545], ["Si", 0.6665, 0.665, 0.0565], ["Si", 0.8342, 0.0006, 0.0562], ["Si", 0.6663, 0.1678, 0.0547], ["Si", 0.8328, 0.5004, 0.0544], ["Si", 0.0, 0.8329, 0.055], ["Si", 0.9997, 0.3337, 0.0545], ["C", 0.1667, 0.5, 0.069], ["C", 0.3333, 0.8333, 0.069], ["C", 0.1667, 1.0, 0.069], ["C", 0.3333, 0.3333, 0.069], ["C", 0.5, 0.6667, 0.069], ["C", 0.5, 0.1667, 0.069], ["C", 0.6667, 0.5, 0.069], ["C", 0.8333, 0.8333, 0.069], ["C", 0.6667, 1.0, 0.069], ["C", 0.8333, 0.3333, 0.069], ["C", 0.0, 0.6667, 0.069], ["C", 0.0, 0.1667, 0.069], ["Si", 0.1667, 0.5, 0.1105], ["Si", 0.3333, 0.8333, 0.1105], ["Si", 0.1667, 1.0, 0.1105], ["Si", 0.3333, 0.3333, 0.1105], ["Si", 0.5, 0.6667, 0.1105], ["Si", 0.5, 0.1667, 0.1105], ["Si", 0.6667, 0.5, 0.1105], ["Si", 0.8333, 0.8333, 0.1105], ["Si", 0.6667, 1.0, 0.1105], ["Si", 0.8333, 0.3333, 0.1105], ["Si", 0.0, 0.6667, 0.1105], ["Si", 0.0, 0.1667, 0.1105], ["C", 0.1667, 0.6667, 0.1244], ["C", 0.3333, 0.0, 0.1244], ["C", 0.1667, 0.1667, 0.1244], ["C", 0.3333, 0.5, 0.1244], ["C", 0.5, 0.8333, 0.1244], ["C", 0.5, 0.3333, 0.1244], ["C", 0.6667, 0.6667, 0.1244], ["C", 0.8333, 0.0, 0.1244], ["C", 0.6667, 0.1667, 0.1244], ["C", 0.8333, 0.5, 0.1244], ["C", 0.0, 0.8333, 0.1244], ["C", 0.0, 0.3333, 0.1244], ["Si", 0.1667, 0.6667, 0.1658], ["Si", 0.3333, 0.0, 0.1658], ["Si", 0.1667, 0.1667, 0.1658], ["Si", 0.3333, 0.5, 0.1658], ["Si", 0.5, 0.8333, 0.1658], ["Si", 0.5, 0.3333, 0.1658], ["Si", 0.6667, 0.6667, 0.1658], ["Si", 0.8333, 0.0, 0.1658], ["Si", 0.6667, 0.1667, 0.1658], ["Si", 0.8333, 0.5, 0.1658], ["Si", 0.0, 0.8333, 0.1658], ["Si", 0.0, 0.3333, 0.1658], ["C", 1.0, 0.5, 0.1795], ["C", 0.1667, 0.8333, 0.1795], ["C", 0.0, 0.0, 0.1795], ["C", 0.1667, 0.3333, 0.1795], ["C", 0.3333, 0.6667, 0.1795], ["C", 0.3333, 0.1667, 0.1795], ["C", 0.5, 0.5, 0.1795], ["C", 0.6667, 0.8333, 0.1795], ["C", 0.5, 1.0, 0.1795], ["C", 0.6667, 0.3333, 0.1795], ["C", 0.8333, 0.6667, 0.1795], ["C", 0.8333, 0.1667, 0.1795], ["Si", 1.0, 0.5, 0.2211], ["Si", 0.1667, 0.8333, 0.2211], ["Si", 0.0, 0.0, 0.2211], ["Si", 0.1667, 0.3333, 0.2211], ["Si", 0.3333, 0.6667, 0.2211], ["Si", 0.3333, 0.1667, 0.2211], ["Si", 0.5, 0.5, 0.2211], ["Si", 0.6667, 0.8333, 0.2211], ["Si", 0.5, 1.0, 0.2211], ["Si", 0.6667, 0.3333, 0.2211], ["Si", 0.8333, 0.6667, 0.2211], ["Si", 0.8333, 0.1667, 0.2211], ["C", 0.1667, 0.6667, 0.2349], ["C", 0.3333, 0.0, 0.2349], ["C", 0.1667, 0.1667, 0.2349], ["C", 0.3333, 0.5, 0.2349], ["C", 0.5, 0.8333, 0.2349], ["C", 0.5, 0.3333, 0.2349], ["C", 0.6667, 0.6667, 0.2349], ["C", 0.8333, 0.0, 0.2349], ["C", 0.6667, 0.1667, 0.2349], ["C", 0.8333, 0.5, 0.2349], ["C", 0.0, 0.8333, 0.2349], ["C", 0.0, 0.3333, 0.2349], ["H", 0.1667, 0.6667, 0.2584], ["H", 0.3333, 0.0, 0.2584], ["H", 0.1667, 0.1667, 0.2584], ["H", 0.3333, 0.5, 0.2584], ["H", 0.5, 0.8333, 0.2584], ["H", 0.5, 0.3333, 0.2584], ["H", 0.6667, 0.6667, 0.2584], ["H", 0.8333, 0.0, 0.2584], ["H", 0.6667, 0.1667, 0.2584], ["H", 0.8333, 0.5, 0.2584], ["H", 0.0, 0.8333, 0.2584], ["H", 0.0, 0.3333, 0.2584], ["La", 0.319, 0.2388, 0.7309], ["O", 0.101, 0.2514, 0.7496], ["O", 0.8396, 0.9857, 0.6884], ["La", 0.3073, 0.7033, 0.8019], ["O", 0.4998, 0.9584, 0.8087], ["O", 0.5141, 0.9866, 0.9641], ["Sc", 0.1772, 0.6928, 0.6628], ["O", 0.6981, 0.031, 0.7555], ["La", 0.5482, 0.7441, 0.8695], ["La", 0.4819, 0.1139, 0.9284], ["O", 0.3117, 0.8187, 0.6932], ["O", 0.1672, 0.8485, 0.9654], ["O", 0.8931, 0.7901, 0.7474], ["O", 0.5565, 0.7348, 0.7802], ["La", 0.8947, 0.3336, 0.9308], ["O", 0.8135, 0.6858, 0.9633], ["La", 0.0957, 0.2321, 0.8013], ["O", 0.2668, 0.3962, 0.6986], ["Sc", 0.6753, 0.9328, 0.7966], ["Sc", 0.9823, 0.8572, 0.7952], ["La", 0.8711, 0.6489, 0.8566], ["O", 0.4341, 0.1336, 0.8476], ["O", 0.3189, 0.2797, 0.8105], ["O", 0.2372, 0.9592, 0.9041], ["La", 0.447, 0.5353, 0.6688], ["O", 0.7172, 0.9363, 0.8432], ["O", 0.2738, 0.6925, 0.75], ["O", 0.9981, 0.9039, 0.8398], ["La", 0.093, 0.4609, 0.8581], ["La", 0.1541, 0.8362, 0.7361], ["O", 0.3321, 0.6595, 0.639], ["O", 0.0073, 0.0148, 0.6372], ["O", 0.9296, 0.3266, 0.6989], ["La", 0.9366, 0.8374, 0.6717], ["O", 0.5817, 0.7026, 0.918], ["O", 0.1683, 0.8433, 0.6388], ["O", 0.6979, 0.2415, 0.8999], ["O", 0.5427, 0.3061, 0.6997], ["La", 0.9106, 0.0136, 0.7389], ["O", 0.8895, 0.9914, 0.7908], ["O", 0.0099, 0.6652, 0.6911], ["O", 0.5054, 0.5072, 0.9652], ["O", 0.323, 0.6681, 0.9636], ["Sc", 0.6891, 0.9981, 0.6619], ["O", 0.874, 0.4501, 0.8358], ["La", 0.0513, 0.2193, 0.6722], ["La", 0.3362, 0.5065, 0.9325], ["O", 0.8821, 0.0009, 0.9036], ["O", 0.9331, 0.2131, 0.8428], ["La", 0.8154, 0.4325, 0.6728], ["O", 0.3959, 0.0403, 0.7412], ["O", 0.1033, 0.7474, 0.7887], ["La", 0.6574, 0.2237, 0.7364], ["O", 0.9874, 0.9959, 0.9641], ["La", 0.4958, 0.8362, 0.7272], ["Sc", 0.9383, 0.5326, 0.7948], ["Sc", 0.3093, 0.9291, 0.8658], ["O", 0.199, 0.3562, 0.6361], ["O", 0.9017, 0.5829, 0.905], ["O", 0.6714, 0.3306, 0.9614], ["O", 0.1864, 0.7248, 0.8517], ["O", 0.8167, 0.6414, 0.8017], ["O", 0.1006, 0.4682, 0.7952], ["O", 0.4141, 0.3229, 0.9116], ["O", 0.149, 0.2034, 0.8748], ["O", 0.4848, 0.9369, 0.8826], ["La", 0.128, 0.7101, 0.9276], ["O", 0.1569, 0.0295, 0.7728], ["O", 0.3387, 0.1821, 0.6377], ["O", 0.6608, 0.8195, 0.6382], ["O", 0.3331, 0.1564, 0.9633], ["O", 0.6069, 0.0568, 0.6948], ["O", 0.6534, 0.3198, 0.6369], ["La", 0.3861, 0.1153, 0.7946], ["O", 0.8154, 0.6452, 0.6386], ["O", 0.1415, 0.0352, 0.7032], ["O", 0.5333, 0.3319, 0.7638], ["La", 0.6636, 0.5953, 0.7624], ["O", 0.8383, 0.1679, 0.6381], ["Sc", 0.9447, 0.0435, 0.8611], ["La", 0.6721, 0.1425, 0.8538], ["La", 0.4093, 0.0745, 0.6728], ["O", 0.6353, 0.5656, 0.8703], ["O", 0.8246, 0.1465, 0.9641], ["La", 0.6676, 0.5165, 0.9258], ["O", 0.0098, 0.5088, 0.6385], ["O", 0.8684, 0.4419, 0.7556], ["O", 0.9997, 0.5164, 0.9643], ["O", 0.1603, 0.3205, 0.9621], ["O", 0.5592, 0.6677, 0.7075], ["O", 0.1277, 0.4884, 0.9084], ["La", 0.1558, 0.118, 0.925], ["La", 0.0876, 0.4541, 0.7371], ["O", 0.5167, 0.9959, 0.6371], ["La", 0.7515, 0.9022, 0.9437], ["La", 0.3975, 0.3417, 0.8595], ["O", 0.3408, 0.5477, 0.8483]]}, "definitions": "The barrier for holes is the channel's valence edge less the insulator's, and that for electrons is the insulator's conduction edge less the channel's. By our own rule, the glass's valence edge passes over one filled level for every 20 anions, which in oxides usually puts it 0.2 to 0.7 eV under the highest, and with nitrogen can put it further. Its conduction edge passes over up to as many empty levels that are spread over fewer than ten atoms.", "notes_on_the_results": {"known_limit": "Against 12 measured cases on GaN and SiC, ten of this method's conduction edges were within about 0.8 eV, as often high as low. MgO's was about 3 eV too low, and that of an oxide of Al and Ti 1.5 eV too high. So a change in the barrier for electrons between insulators was no better than predicting none. "}, "run_times": ["r²SCAN and HSE06 on the channel's crystal (8 atoms): 8 s on 16 vCPUs (Intel Xeon).", "melt, quench and vibrations of the glass with PET-MAD, 6 runs (100 atoms): 1,864 to 2,225 s each on 4 vCPUs (AMD EPYC).", "r²SCAN relaxation of the glass in the DFT code, 6 runs (100 atoms): 293 to 573 s each on 16 vCPUs (AMD EPYC, Intel Xeon).", "levels of the glass in the DFT code, once with HSE06 and twice with dielectric-dependent PBE0, 6 runs (100 atoms): 297 to 589 s each on 16 vCPUs (AMD EPYC, Intel Xeon).", "melt and quench of the insulator on the channel with PET-MAD, 10 runs (265 atoms): 746 to 1,531 s each on 16 vCPUs (AMD EPYC, Intel Xeon).", "r²SCAN relaxation of the stack in the DFT code, 10 runs (361 atoms): 221 to 709 s each on 16 vCPUs (AMD EPYC, Intel Xeon)."]}